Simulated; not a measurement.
{"formula": "RbAg2Ca2F7", "space_group": "C2/m", "property": "orbital make-up of the electronic states", "method": {"name": "r²SCAN, with Löwdin's projections of the states", "program": "our DFT code", "known_error": "In our tests on 61 crystals, our DFT code and VASP agreed within 0.05 eV on a centre and 1 point on a share nine times in ten, but another choice of orbitals often changes a share by 10 to 60% of itself, and typically moves a centre by 0.1 eV, or by 0.3 for an early metal's d and 0.7 for a metal's p."}, "notes": ["Our DFT code projects the states on free atoms' orbitals, made orthogonal by Löwdin's method, and our own script averages over energy, so counts and shares are approximate.", "A shell's centre is the mean energy of the middle 80% of its filled states, over all its element's atoms, and its marks are the means around their 10% and 90% points. Its count includes its share of the bonds, so a formally empty shell has one too.", "What a shell has below the lowest energy that is counted, as in the 2s bands of N, O and F, is left out, so its count can be short.", "Energies are from the valence-band top, and states are counted down to −12 eV, or −17 for Rb 4p. A shell may have gaps between its marks, so its centre is a mean and needn't be a level. Weight in a distant band can pull a mark far out, and the centre too.", "The shares of the highest filled and the lowest empty state are means over any states that are degenerate with them. Those within 0.3 eV can differ, since a flatter band nearby can outweigh that state.", "The empty d shell of Ca is projected on for the shares, and not for the counts.", "The d shell of Ca is wide enough to take in part of the neighbours' states, so its weight in the filled states can be too high.", "These states are calculated without spin–orbit coupling, which would split Rb 4p.", "The remaining notes are on the crystal's structure and ground state.", "r²SCAN puts Cu's and Ag's filled d levels too high, so such a compound's gap is typically 1 to 2 eV too narrow, and can close."], "caution": "Some of these results are doubtful; see the notes after them.", "structure": {"cell": {"a": 19.518, "b": 4.589, "c": 4.447, "beta": 95.43}, "sites": [["Rb", "2a", 0, 0, 0], ["Ag", "4i", 0.227, 0, 0.836], ["Ca", "4i", 0.3869, 0, 0.454], ["F", "2d", 0, 0.5, 0.5], ["F", "4i", 0.1115, 0, 0.5714], ["F", "4i", 0.2711, 0, 0.3484], ["F", "4i", 0.3873, 0, 0.9515]], "relaxed_in": "r²SCAN", "starting_structure": "a calculated one from the Alexandria database"}, "values": {"filled_shells": {"Rb 4p": {"electrons_per_atom": 6.0, "centre_eV": -9.09, "lower_mark_eV": -9.2, "upper_mark_eV": -9.0}, "Ag 4d": {"electrons_per_atom": 9.9, "centre_eV": -1.27, "lower_mark_eV": -3.4, "upper_mark_eV": -0.4}, "F 2p": {"electrons_per_atom": 5.8, "centre_eV": -3.03, "lower_mark_eV": -4.3, "upper_mark_eV": -1.9}}, "shares_within_0.3_eV_of_the_valence_band_top_percent": {"Ag 4d": 75, "F 2p": 24, "the rest": 1}, "shares_within_0.3_eV_of_the_conduction_band_bottom_percent": {"F 2p": 11, "Ag 4d": 3, "the rest": 86}, "shares_of_the_highest_filled_state_percent": {"Ag 4d": 70, "F 2p": 29}, "shares_of_the_lowest_empty_state_percent": {"F 2p": 8, "Ag 4d": 3, "the rest": 88}}, "ground_state": {"method": "r²SCAN", "program": "our DFT code", "energy_above_hull_meV_per_atom": 72, "magnetic_order": "none"}, "notes_on_the_results": {"notes": ["The highest energy at which Rb 4p holds most of the states is −8.99 eV, and the next band begins 3.95 eV above that.", "The rest of the states lies in shells that aren't named, such as most elements' outer s, or in no orbital, as between the atoms. At the conduction-band bottom it is so large that the named shells are a poor description. Most metals' empty p shells aren't projected on, so their neighbours' counts and shares take in part of that weight.", "The remaining notes are on the crystal's structure and ground state.", "The crystal's relaxation moved far from the starting structure."]}, "run_times": {"this_property": ["Our DFT code, r²SCAN single point with density of states, 2 runs (12 atoms, 6×6×6 k-mesh, 13×13×13 k-mesh for the density of states): 2.7 to 2.8 min each on 16 vCPUs (Intel Xeon).", "Of these, the runs added for the analysis of the shells (methods run: r²SCAN) used 44 vCPU-minutes.", "Of these, the runs added for the analysis of the band edges (methods run: r²SCAN) used 44 vCPU-minutes.", "A calculation may also rest on runs that weren't added for it."]}}